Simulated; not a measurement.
{"formula": "CuSc2SbO6", "space_group": "R3", "property": "orbital make-up of the electronic states", "method": {"name": "r²SCAN, with Löwdin's projections of the states", "program": "our DFT code", "known_error": "In our tests on 61 crystals, our DFT code and VASP agreed within 0.05 eV on a centre and 1 point on a share nine times in ten, but another choice of orbitals often changes a share by 10 to 60% of itself, and typically moves a centre by 0.1 eV, or by 0.3 for an early metal's d and 0.7 for a metal's p."}, "notes": ["Our DFT code projects the states on free atoms' orbitals, made orthogonal by Löwdin's method, and our own script averages over energy, so counts and shares are approximate.", "A shell's centre is the mean energy of the middle 80% of its filled states, over all its element's atoms, and its marks are the means around their 10% and 90% points. Its count includes its share of the bonds, so a formally empty shell has one too.", "What a shell has below the lowest energy that is counted, as in the 2s bands of N, O and F, is left out, so its count can be short.", "Energies are from the valence-band top, and states are counted down to −12 eV, or −17 for Sb 5s. A shell may have gaps between its marks, so its centre is a mean and needn't be a level. Weight in a distant band can pull a mark far out, and the centre too.", "The shares of the highest filled and the lowest empty state are means over any states that are degenerate with them. Those within 0.3 eV can differ, since a flatter band nearby can outweigh that state.", "The d shell of Sc is wide enough to take in part of the neighbours' states, so its weight in the filled states can be too high.", "These states are calculated without spin–orbit coupling, which would split Sb 5p.", "The remaining notes are on the crystal's structure and ground state.", "r²SCAN binds monovalent Cu in oxides too weakly against divalent Cu and the metal, by about 0.1 eV for each Cu atom in our test against measurement. So it makes Cu₂O unstable against CuO and Cu, though the real one is stable.", "r²SCAN puts Cu's and Ag's filled d levels too high, so such a compound's gap is typically 0.8 to 1.5 eV too narrow, and can close."], "caution": "Some of these results are doubtful; see the notes after them.", "values": {"filled_shells": {"Cu 3d": {"electrons_per_atom": 9.8, "centre_eV": -0.58, "lower_mark_eV": -2.3, "upper_mark_eV": -0.1}, "Sc 3d": {"electrons_per_atom": 1.2, "centre_eV": -5.19, "lower_mark_eV": -7.3, "upper_mark_eV": -2.8}, "Sb 5s": {"electrons_per_atom": 0.7, "centre_eV": -10.13, "lower_mark_eV": -10.2, "upper_mark_eV": -8.5}, "Sb 5p": {"electrons_per_atom": 1.1, "centre_eV": -7.0, "lower_mark_eV": -7.3, "upper_mark_eV": -5.5}, "O 2p": {"electrons_per_atom": 5.0, "centre_eV": -4.83, "lower_mark_eV": -7.2, "upper_mark_eV": -3.4}}, "shares_within_0.3_eV_of_the_valence_band_top_percent": {"Cu 3d": 83, "O 2p": 11, "Sc 3d": 3, "the rest": 2}, "shares_within_0.3_eV_of_the_conduction_band_bottom_percent": {"Sb 5s": 22, "O 2p": 21, "Sc 3d": 11, "Cu 3d": 4, "the rest": 42}, "shares_of_the_highest_filled_state_percent": {"Cu 3d": 84, "O 2p": 13, "Sc 3d": 1, "the rest": 2}, "shares_of_the_lowest_empty_state_percent": {"Sb 5s": 20, "O 2p": 19, "Sc 3d": 8, "Cu 3d": 5, "the rest": 47}}, "structure": {"cell": {"a": 5.327, "c": 14.612}, "sites": [["Cu", "3a", 0, 0, 0], ["Sc", "3a", 0, 0, 0.2355], ["Sc", "3a", 0, 0, 0.7454], ["Sb", "3a", 0, 0, 0.4379], ["O", "9b", 0.0045, 0.3464, 0.1673], ["O", "9b", 0.0233, 0.7262, 0.3453]], "relaxed_in": "r²SCAN", "starting_structure": "a calculated one from the Alexandria database"}, "ground_state": {"method": "r²SCAN", "program": "our DFT code", "energy_above_hull_meV_per_atom": 103, "magnetic_order": "none"}, "notes_on_the_results": {"notes": ["The rest of the states lies in shells that aren't named, such as most elements' outer s, or in no orbital, as between the atoms. At the conduction-band bottom it is so large that the named shells are a poor description. Most metals' empty p shells aren't projected on, so their neighbours' counts and shares take in part of that weight."]}, "run_times": {"this_property": ["Our DFT code, r²SCAN single point with density of states (10 atoms, 6×6×6 k-mesh, 13×13×13 k-mesh for the density of states): 24 s on 16 vCPUs (AMD EPYC)."]}}